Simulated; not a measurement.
{"material": "amorphous Ge₂₁S₇₉", "family": "infrared chalcogenide glasses", "design": {"base": "S", "second": "Ge", "second_percent": 21, "third": null, "third_percent": 0, "fourth": null, "fourth_percent": 0}, "nominal_atomic_percent": {"Ge": 21.0, "S": 79.0}, "method": "One cell of this glass, which learned potentials quenched from the melt and DFT then relaxed. One cell's values scatter about the glass's. The melts were cooled under a load, which was chosen to bring six trial glasses near their measured densities. So fast a quench leaves more disorder than a real glass has, and the composition may really crystallise or unmix. VASP then calculated the cells in r²SCAN+rVV10 at one k-point, without spin. A learned potential proposes how the ions follow a strain or a field, and directions in which it slides are pinned. That can leave one cell's modulus a fifth too high. The moduli are Voigt's averages, an upper bound. Neighbours are counted within 0.4 Å of the sum of their covalent radii but not across four-membered rings, and their means are over the atoms. The mean bond length averages each kind of bond's median. The formation energy is from the elements' crystals and molecules, with no correction. The electrons' responses are plain r²SCAN's. The spectrum is of independent electrons on a finer mesh, with the empty bands raised by HSE06's shift. Tauc's line is fitted where α is 100,000 to 400,000 per cm. The index is at 1550 nm, from that spectrum alone. The index leaves out the defects' absorption, below the Tauc gap or under 0.25 eV in r²SCAN. A nearly gapless cell's index can be a fifth from the others'.", "check_against_measurements": {"summary": "Against measurements on chalcogenide films and glasses, this method's mean error, and its root-mean-square error in a change, were: density 3% low and 4% (32 cases, and 1 with no value); Young's modulus 14% low and 20% (32 cases); index 7% high and 11% (18 cases); dielectric constant κ 4% high and 24% (8 cases, and 2 with no value); Tauc gap 22% low and 29% (27 cases). Over amorphous materials of all sorts, they were 1% high and 2% for 50 bond lengths, and 1% high and 13% for 53 coordination numbers. Between like materials the Tauc gap did no better than predicting no change. There were too few cases to judge dielectric constant κ. No formation energy or thermal conductivity was compared.", "properties": {"density": {"bar": "met", "least_change_taken_as_resolved": "10%"}, "Young's modulus": {"bar": "missed, with an error in a change of 20%, against a bar of 13% and 44% for predicting no change", "least_change_taken_as_resolved": "22%"}, "refractive index": {"bar": "missed, with an error in a change of 11%, against a bar of 3.5% and 22% for predicting no change", "least_change_taken_as_resolved": "13%"}, "mean bond length": {"bar": "missed, with an error in a change of 2.7% among films, against a bar of 2% and 22% for predicting no change", "least_change_taken_as_resolved": "4%"}, "mean coordination number": {"bar": "missed, with an error in a change of 13% (15% among films), against a bar of 10% and 69% for predicting no change", "least_change_taken_as_resolved": "17%"}}, "failed": {"Tauc gap, between like materials": "an error in a change of 29%, against a bar of 9% and 24% for predicting no change"}}, "atoms_in_the_cell": {"Ge": 21, "S": 79}, "density_g_per_cm3": 2.394, "youngs_modulus_gpa": 8.064, "mean_coordination": 2.42, "mean_bond_length_angstrom": 2.183, "formation_energy_ev_per_atom": -0.147, "bulk_modulus_gpa": 7.968, "shear_modulus_gpa": 3.029, "failures": [], "structure_from_the_learned_potential": {"cubic_cell_side_angstrom": 14.045, "positions_angstrom": {"Ge": [[8.257, 9.678, 3.56], [10.458, 8.148, 13.233], [8.627, 0.883, 11.51], [0.472, 12.919, 10.137], [3.855, 0.817, 0.653], [7.292, 4.237, 4.563], [12.206, 8.5, 7.896], [2.739, 8.17, 0.619], [10.058, 4.589, 13.919], [1.57, 5.859, 7.03], [0.698, 0.8, 12.961], [6.313, 13.137, 12.992], [5.323, 10.714, 4.028], [5.957, 9.327, 0.914], [12.321, 6.845, 10.83], [0.146, 11.447, 7.184], [1.425, 5.498, 9.902], [9.393, 8.23, 9.811], [8.756, 2.03, 6.58], [4.483, 4.092, 6.146], [1.483, 2.788, 1.432]], "S": [[2.351, 9.174, 3.802], [13.017, 8.754, 9.949], [13.797, 6.253, 5.774], [12.721, 9.855, 1.123], [10.075, 9.186, 7.911], [9.238, 0.042, 13.519], [3.242, 10.713, 4.807], [8.798, 3.117, 11.287], [6.499, 0.332, 11.153], [12.47, 7.275, 13.005], [8.961, 6.484, 13.542], [8.336, 12.241, 13.307], [3.32, 5.969, 5.717], [3.766, 7.249, 11.602], [8.026, 8.79, 1.52], [1.816, 9.814, 1.903], [4.476, 3.02, 4.169], [10.492, 4.312, 5.013], [10.339, 6.234, 10.009], [1.08, 0.693, 2.207], [11.86, 4.645, 1.18], [6.576, 12.388, 4.831], [10.68, 3.465, 12.047], [6.082, 9.883, 12.761], [10.202, 0.284, 6.468], [13.306, 9.612, 6.309], [2.913, 5.396, 11.602], [2.503, 8.629, 12.463], [11.611, 1.102, 5.276], [9.574, 12.239, 9.537], [6.443, 11.134, 9.041], [12.956, 8.37, 2.773], [0.511, 12.597, 5.296], [0.1, 0.944, 10.823], [12.957, 12.648, 8.572], [1.581, 0.137, 6.107], [5.589, 4.431, 3.152], [0.362, 2.917, 13.557], [8.594, 3.184, 0.874], [4.754, 7.484, 1.259], [6.47, 8.923, 4.649], [9.956, 0.182, 9.839], [2.965, 13.98, 2.511], [1.431, 6.372, 0.754], [5.162, 11.146, 1.85], [10.769, 9.791, 0.796], [9.934, 2.347, 2.261], [1.996, 5.782, 2.689], [11.141, 7.717, 3.146], [2.863, 0.13, 12.83], [7.794, 2.071, 4.591], [13.426, 13.393, 0.067], [9.942, 3.937, 6.942], [8.038, 12.088, 8.152], [6.503, 9.203, 8.298], [8.213, 11.954, 3.649], [2.487, 12.615, 9.223], [4.808, 11.496, 12.661], [7.173, 7.877, 9.712], [10.216, 9.079, 4.459], [0.727, 4.236, 2.979], [12.951, 2.146, 6.558], [13.449, 4.958, 10.65], [6.014, 0.447, 0.713], [12.34, 6.328, 7.203], [9.053, 5.545, 4.186], [1.519, 3.986, 8.241], [4.07, 2.521, 7.731], [12.615, 12.284, 12.588], [3.606, 3.017, 0.895], [11.733, 2.56, 1.34], [0.619, 1.84, 5.51], [7.271, 1.646, 8.236], [6.508, 4.911, 6.527], [1.77, 7.322, 8.693], [1.987, 10.823, 8.338], [0.236, 11.4, 11.767], [9.766, 9.504, 11.618], [5.523, 1.138, 7.282]]}}, "structure_relaxed_by_dft": {"cubic_cell_side_angstrom": 14.12, "positions_angstrom": {"Ge": [[8.317, 9.678, 3.584], [10.576, 8.229, 13.286], [8.634, 0.939, 11.614], [0.298, 12.879, 10.307], [3.825, 0.807, 0.649], [7.3, 4.213, 4.58], [12.379, 8.51, 7.946], [2.754, 8.26, 0.595], [10.149, 4.665, 13.915], [1.554, 5.792, 6.997], [0.628, 0.762, 13.095], [6.358, 13.208, 13.091], [5.384, 10.774, 4.078], [6.012, 9.411, 0.948], [12.432, 6.881, 10.895], [0.153, 11.494, 7.25], [1.424, 5.527, 9.901], [9.559, 8.375, 9.852], [8.825, 2.054, 6.651], [4.463, 4.011, 6.13], [1.45, 2.806, 1.457]], "S": [[2.461, 9.198, 3.844], [13.202, 8.757, 10.007], [13.828, 6.224, 5.783], [12.817, 9.83, 1.164], [10.285, 9.332, 7.973], [9.23, 0.154, 13.653], [3.291, 10.782, 4.849], [8.799, 3.18, 11.346], [6.532, 0.303, 11.214], [12.581, 7.313, 13.071], [9.049, 6.574, 13.526], [8.406, 12.382, 13.441], [3.278, 5.875, 5.636], [3.717, 7.377, 11.605], [8.081, 8.815, 1.527], [1.821, 9.823, 1.98], [4.5, 2.919, 4.165], [10.479, 4.402, 5.068], [10.44, 6.336, 10.035], [1.066, 0.683, 2.199], [11.978, 4.727, 1.076], [6.694, 12.418, 4.878], [10.709, 3.521, 12.039], [6.169, 9.957, 12.868], [10.297, 0.316, 6.546], [13.519, 9.593, 6.366], [2.904, 5.512, 11.625], [2.462, 8.742, 12.512], [11.638, 1.157, 5.291], [9.635, 12.368, 9.631], [6.548, 11.297, 8.905], [13.01, 8.366, 2.832], [0.488, 12.616, 5.332], [14.057, 0.849, 10.972], [12.979, 12.666, 8.602], [1.583, 0.064, 6.135], [5.6, 4.333, 3.139], [0.321, 2.903, 13.647], [8.703, 3.247, 0.822], [4.772, 7.569, 1.231], [6.495, 8.928, 4.64], [9.998, 0.233, 9.96], [2.95, 14.07, 2.531], [1.485, 6.432, 0.703], [5.18, 11.215, 1.894], [10.866, 9.808, 0.817], [10.017, 2.57, 2.305], [2.071, 5.816, 2.625], [11.201, 7.673, 3.155], [2.789, 0.082, 12.929], [7.894, 2.063, 4.641], [13.469, 13.436, 0.16], [10.006, 3.971, 7.012], [8.231, 12.195, 8.13], [6.698, 9.349, 8.251], [8.277, 11.957, 3.641], [2.369, 12.643, 9.491], [4.873, 11.541, 12.736], [7.319, 8.115, 9.762], [10.24, 9.0, 4.501], [0.718, 4.344, 2.944], [13.044, 2.144, 6.552], [13.534, 4.978, 10.704], [6.002, 0.496, 0.695], [12.42, 6.337, 7.261], [9.007, 5.628, 4.315], [1.504, 3.957, 8.272], [4.078, 2.456, 7.733], [12.48, 12.44, 12.785], [3.569, 3.021, 0.881], [11.811, 2.665, 1.368], [0.624, 1.782, 5.522], [7.29, 1.614, 8.27], [6.484, 4.842, 6.558], [1.781, 7.307, 8.63], [1.995, 10.92, 8.424], [13.992, 11.363, 11.918], [9.967, 9.632, 11.665], [5.579, 1.133, 7.247]]}}, "run_times": ["melt and quench on a learned NEP in LAMMPS, and an anneal on PET-MAD-S 1.6, 6 runs (100 atoms): 1,115 to 1,192 s each on 4 vCPUs (AMD EPYC).", "r²SCAN+rVV10 relaxation in VASP, 6 runs (100 atoms): 334 to 963 s each on 16 vCPUs (AMD EPYC, Intel Xeon).", "r²SCAN response to a field in VASP, 4 runs (100 atoms): 1,026 to 2,479 s each on 16 vCPUs (AMD EPYC, Intel Xeon).", "r²SCAN+rVV10 force constants in VASP, 4 runs (100 atoms): 378 to 603 s each on 16 vCPUs (AMD EPYC, Intel Xeon).", "r²SCAN+rVV10 elastic constants in VASP, with no result: 772 s on 16 vCPUs (Intel Xeon).", "HSE06 levels in VASP, 4 runs (100 atoms): 124 to 164 s each on 16 vCPUs (AMD EPYC, Intel Xeon).", "r²SCAN optical spectrum in VASP, 4 runs (100 atoms): 409 to 645 s each on 16 vCPUs (AMD EPYC, Intel Xeon).", "r²SCAN+rVV10 elastic constants in VASP, 5 runs (100 atoms): 797 to 1,069 s each on 16 vCPUs (AMD EPYC, Intel Xeon)."]}